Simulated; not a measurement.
{"title": "Ligand's removal by a hydrogen atom, on θ-TaN(0001), with a full layer of NH in the places of the next N: first Ta(NtBu)(NEt₂)₃ binds at N–H and loses NEt₂ as HNEt₂; and in this step an H atom takes the grafted group's NEt₂, as HNEt₂", "sort": "ligand's removal by a hydrogen atom", "process": "Steps of this sort occur in a plasma's half-cycle of atomic layer deposition. These molecules and this surface are one of many combinations that were calculated for comparison, and need not be a working process.", "equation": "N–Ta(NtBu)(NEt₂)₂* + H → N–Ta(NtBu)(NEt₂)* + HNEt₂", "notation": "A star marks what is bound to the surface. The atoms before a grafted atom count the surface's hydrogens that its ligands have taken, and it may be bonded to more. NtBu is tert-butylimido and NEt₂ is diethylamido.", "surface": "θ-TaN(0001), with a full layer of NH in the places of the next N, carrying the product of N–H* + Ta(NtBu)(NEt₂)₃ → N–Ta(NtBu)(NEt₂)₂* + HNEt₂. Its Ta atom is bonded to one N of the face's own", "molecules": ["Ta(NtBu)(NEt₂)₃, (tert-butylimido)tris(diethylamido)tantalum (TBTDET)", "H, hydrogen atom", "HNEt₂, diethylamine"], "series": [{"series": "on several surfaces: first Ta(NtBu)(NEt₂)₃ binds at X–H and loses NEt₂ as HNEt₂; and in this step an H atom takes the grafted group's NEt₂, as HNEt₂", "what_changes": "the surface", "here": "θ-TaN(0001), with a full layer of NH in the places of the next N"}], "method": {"slab": "The slab was cut from the bulk crystal, with 7 atomic layers, and Ta outermost on both sides. The lowest 3 are held at the bulk's places. The cell has r²SCAN+rVV10's own lattice constants. θ-TaN has the structure of WC, and isn't the usual hexagonal phase, ε. Barrier films are mostly cubic or amorphous. The full, ordered layer is an idealised ending. For this record DFT relaxed all but the 36 held atoms of the slab's 152 (Ta₄₉C₁₂H₄₀N₅₁), in a periodic cell of 10.15 by 10.15 Å at 120° (0.89 nm²) that is 27.5 Å high.", "dft": "Plane-wave PAW DFT in our DFT code, with a cutoff of 510 eV (around which the plane waves fade out), a 3×3 mesh of k-points shifted from Γ by 0.5 and 0.5 of a step, Gaussian smearing of 0.2 eV and a dipole correction. Each gas is one molecule in a box, at the same cutoff. Structures were converged on r²SCAN+rVV10's own forces, to 0.03 eV/Å unless a doubt says otherwise, by our optimiser, in which a learned potential only chooses the next point. Each energy is then a single point with a search for lower electronic states, magnetic ones included. The values in rev-vdW-DF2 and RPBE are such single points on r²SCAN+rVV10's structures, and not those methods' own minima or saddles. RPBE has no dispersion term, so can put a state that dispersion binds, as it does a large adsorbed molecule, far too high.", "search": "Paths were searched with the potential PET-MAD (PET-MAD-S 1.6, learned from r²SCAN without spin), with D3(BJ) added. From 2 choices of reacting atoms it relaxed 212 poses with the bonds half made, tried to climb from 24 of them to saddles, and drove the bonds from 20 other starts, and found 17 paths, repeats included. One of the lowest paths was then tried in DFT. Each saddle has a negative curvature in DFT, and was followed down on both sides. A lower path, or another reaction altogether, may exist. Any barrier between the gas and the path's start wasn't searched for in DFT.", "zero_point_terms": "They are harmonic, from the vibrations of 20 atoms at and around the reacting bonds, with all the others held. Each is for r²SCAN+rVV10's own states, and needn't suit a method whose value is between others.", "warnings": "The optimiser's points go through the program's interface for dynamics, which can warn of a trajectory's energy whenever the search jumps to an unrelated structure. A real change of electronic state at a given structure shows against its single point, and is then listed as a doubt."}, "known_errors": ["This sort of step hasn't been checked against measurements. Where 17 of our saddles' energies from the gas were set against experiments, mostly for small molecules on silicon and metals, r²SCAN+rVV10 was off by 0.38 eV on average (70% of their mean size), and too low in 16. On the same structures the error was 0.30 eV (55%) in rev-vdW-DF2, 0.28 eV (51%) in RPBE.", "In 97 random steps of this kind, searched with one potential, a second search with twice the tries found a path more than 0.1 eV lower, or one with no barrier, in 16, where barriers averaged 0.9 eV. Three slower ones hadn't ended, and neither search can find a mechanism that wasn't among its routes.", "On our structures, mostly of non-metals, VASP's single points repeated 133 of r²SCAN+rVV10's barriers to 0.008 eV on average (1% of their mean size), and 159 reaction energies to 0.012 eV (1%). A finer k-mesh moved such values by under 0.01 eV on average (under 1%), and by 0.17 eV at most.", "Energies are electronic ones, extrapolated to no smearing, with no zero-point, thermal or entropy terms and no spin–orbit coupling. They hold for this slab and coverage, and the slab's size wasn't varied for this case."], "doubts": ["Some of these results are doubtful; see the notes after them."], "reacting_bonds": {"site_and_mechanism": "at the ligand's N", "bonds_to_form": ["H153–N140"], "bonds_free_to_break_or_stay": ["Ta108–N140"]}, "outcome": "One saddle was found on the path.", "values": [{"quantity": "barrier", "definition": "The energy of the saddle less that of the adsorbed complex. The path itself starts 0.26 eV above the latter, and no barrier between those two was calculated.", "eV": {"r²SCAN+rVV10": 0.97, "rev-vdW-DF2": 0.89, "RPBE": 0.92}, "agreement": "The slab's 2 methods with dispersion span 0.08 eV, or 8% of r²SCAN+rVV10's value.", "zero_point_term_to_add_eV": {"r²SCAN+rVV10": -0.05}}, {"quantity": "saddle's energy from the gas", "definition": "The energy of the saddle less that of the reactants apart. It's negative where the saddle lies below the gas's level.", "eV": {"r²SCAN+rVV10": -0.19, "rev-vdW-DF2": -0.33, "RPBE": 0.08}, "agreement": "The slab's 2 methods with dispersion agree on the sign, and span 0.14 eV, or 74% of r²SCAN+rVV10's value. RPBE, without dispersion, has the opposite sign to r²SCAN+rVV10.", "zero_point_term_to_add_eV": {"r²SCAN+rVV10": 0.15}}, {"quantity": "reverse barrier", "definition": "The energy of the saddle less that of the path's end.", "eV": {"r²SCAN+rVV10": 2.93, "rev-vdW-DF2": 2.78, "RPBE": 2.8}, "agreement": "The slab's 2 methods with dispersion span 0.15 eV, or 5% of r²SCAN+rVV10's value.", "zero_point_term_to_add_eV": {"r²SCAN+rVV10": -0.23}}, {"quantity": "adsorption energy", "definition": "The energy of the adsorbed complex less that of the reactants apart. It's negative where the gas binds, before it reacts. Only places near the reacting sites were searched.", "eV": {"r²SCAN+rVV10": -1.16, "rev-vdW-DF2": -1.21, "RPBE": -0.84}, "agreement": "The slab's 2 methods with dispersion agree on the sign, and span 0.05 eV, or 4% of r²SCAN+rVV10's value. RPBE, without dispersion, has the same sign as r²SCAN+rVV10.", "zero_point_term_to_add_eV": {"r²SCAN+rVV10": 0.2}}, {"quantity": "reaction energy"}, {"quantity": "reaction energy to the lowest product found"}, {"quantity": "reaction energy before anything leaves"}, {"quantity": "desorption energy of what leaves", "definition": "The energy of the products apart less that of the path's end. It includes the surface's relaxation afterwards, and no barrier to it was searched for.", "eV": {"r²SCAN+rVV10": 0.91, "rev-vdW-DF2": 0.77, "RPBE": -0.94}, "agreement": "The slab's 2 methods with dispersion agree on the sign, and span 0.14 eV, or 15% of r²SCAN+rVV10's value. RPBE, without dispersion, has the opposite sign to r²SCAN+rVV10.", "zero_point_term_to_add_eV": {"r²SCAN+rVV10": -0.07}}], "rate_constants": {"about": "log₁₀ of rates in s⁻¹ over one saddle at one site, by harmonic transition-state theory. Each takes its method's energies, and r²SCAN+rVV10's quantum vibrations of the atoms that the zero-point terms cover, with those under 50 cm⁻¹ raised to that. The spread is that of the methods with dispersion. It isn't the whole error, since tunnelling, other paths, anharmonic motion and the other atoms' entropy are left out. None is given where a barrier is too low for the theory, or from a molecule that the method binds by under 3kT. They haven't been checked against measurements, and aren't rates of growth or etching.", "tables": [{"of": "From the gas over the saddle. It's for a free site and an ideal gas at 1 Torr, and holds while adsorbed molecules mostly desorb again. None is given where they would mostly fill the site.", "rates": [{"celsius": 400, "log10_per_second": {"r²SCAN+rVV10": 5.1, "rev-vdW-DF2": null, "RPBE": 3.1}}]}, {"of": "From the adsorbed complex over the saddle. The molecule can desorb instead, so this doesn't rank gases by how readily they react.", "rates": [{"celsius": 100, "log10_per_second": {"r²SCAN+rVV10": 0.5, "rev-vdW-DF2": 1.6, "RPBE": 1.1}, "spread_in_decades": 1.1}, {"celsius": 200, "log10_per_second": {"r²SCAN+rVV10": 3.2, "rev-vdW-DF2": 4.1, "RPBE": 3.7}, "spread_in_decades": 0.9}, {"celsius": 300, "log10_per_second": {"r²SCAN+rVV10": 5.0, "rev-vdW-DF2": 5.7, "RPBE": 5.4}, "spread_in_decades": 0.7}, {"celsius": 400, "log10_per_second": {"r²SCAN+rVV10": 6.2, "rev-vdW-DF2": 6.9, "RPBE": 6.6}, "spread_in_decades": 0.7}]}, {"of": "Backwards from the path's end over the saddle. The molecule can desorb instead, so this doesn't rank gases by how readily they react.", "rates": [{"celsius": 100, "log10_per_second": {"r²SCAN+rVV10": -23.9, "rev-vdW-DF2": -21.9, "RPBE": null}, "spread_in_decades": 2.0}, {"celsius": 200, "log10_per_second": {"r²SCAN+rVV10": -16.1, "rev-vdW-DF2": -14.5, "RPBE": null}, "spread_in_decades": 1.6}, {"celsius": 300, "log10_per_second": {"r²SCAN+rVV10": -11.0, "rev-vdW-DF2": -9.7, "RPBE": null}, "spread_in_decades": 1.3}, {"celsius": 400, "log10_per_second": {"r²SCAN+rVV10": -7.4, "rev-vdW-DF2": -6.3, "RPBE": null}, "spread_in_decades": 1.1}]}]}, "notes": ["rev-vdW-DF2's values are less sure, since the program warned of the saddle (unconfirmed state).", "In rev-vdW-DF2 the atoms' moments differ much from r²SCAN+rVV10's in the surface before the step, the saddle, the path's end, the adsorbed complex and the surface after the step.", "RPBE's values are less sure, since the program warned of the saddle (unconfirmed state).", "In RPBE the atoms' moments differ much from r²SCAN+rVV10's in the surface before the step, the saddle, the path's end, the adsorbed complex and the surface after the step."], "states": {"about": "All of these are r²SCAN+rVV10's, unless a key names another method. An atom's number is its place in the cell, and a bonded neighbour is any atom within about 1.3 times the sum of the covalent radii, which at a saddle can be a mere contact. Energies count from the surface before the step, with any arriving gas far away. An imaginary wavenumber is from DFT's curvature along a direction that the optimiser's model gave, so its size is a lower limit. Atoms' moments are Hirshfeld's. Where a molecule has no bound empty level, its LUMO is a state of its box. A d band's centre is taken from 10 eV below the Fermi level to 5 eV above. The dipole is the whole cell's, and is positive where its positive end is on top.", "in_order": [{"state": "the surface before the step", "is": "a minimum", "lengths_Å": {"Ta108–N140": 2.02}, "bonded_neighbours_Å": {"Ta108": "N113 1.79, N85 2.01, N140 2.02, N125 2.03", "N140": "C141 1.46, C139 1.46, Ta108 2.02"}, "bader_charges_e": {"Ta108": 2.53, "N140": -1.23}, "moments_muB": {"cell": 0.08, "Ta108": 0.0, "N140": 0.0}, "work_function_eV": 2.98, "d_band_centres_from_the_fermi_level_eV": {"Ta108": 0.46}, "dipole_e_Å": 1.12}, {"state": "the arriving gas", "is": "an atom of H", "bonded_neighbours_Å": {"H153": "none"}, "bader_charges_e": {"H153": 0.0}, "moments_muB": {"molecule": 1.0, "H153": 1.0}}, {"state": "the adsorbed complex", "is": "a minimum off the path, the lowest that was found with the gas whole, which may lie at another site", "energy_eV": -1.16, "lengths_Å": {"H153–Ta108": 1.88, "H153–H103": 1.72}, "bonded_neighbours_Å": {"H103": "N102 1.03", "Ta108": "N113 1.85, N85 2.06, N140 2.07, N125 2.09, H153 1.88", "H153": "Ta108 1.88"}, "bader_charges_e": {"H103": 0.42, "Ta108": 2.51, "H153": -0.54}, "moments_muB": {"cell": 0.06, "H103": 0.0, "Ta108": 0.0, "H153": 0.0}, "work_function_eV": 4.23, "dipole_e_Å": 0.5, "other_bonds_since_the_reactants": "Ta108–H153 formed"}, {"state": "the path's start", "is": "a minimum", "energy_eV": -0.89, "lengths_Å": {"H153–N140": 2.34, "Ta108–N140": 2.08}, "other_bonds_since_the_reactants": "Ta108–H153 formed"}, {"state": "the saddle", "is": "a saddle", "energy_eV": -0.19, "lengths_Å": {"H153–N140": 1.44, "Ta108–N140": 2.18}, "angles_deg": {"Ta108–N140–H153": 60}, "imaginary_wavenumber_per_cm": 1199, "bonded_neighbours_Å": {"Ta108": "N113 1.79, N85 2.01, N125 2.03, N140 2.18, H153 1.93", "N140": "C141 1.47, C139 1.47, Ta108 2.18", "H153": "Ta108 1.93"}, "bader_charges_e": {"Ta108": 2.43, "N140": -1.07, "H153": -0.07}, "moments_muB": {"cell": 0.16, "Ta108": 0.16, "N140": 0.25, "H153": 0.15}, "work_function_eV": 2.66, "dipole_e_Å": 1.27}, {"state": "the path's end", "is": "a minimum", "energy_eV": -3.12, "lengths_Å": {"H153–N140": 1.02, "Ta108–N140": 2.74}, "bonded_neighbours_Å": {"Ta108": "N113 1.82, N85 1.96, N125 2.11, N90 2.18, N106 2.34, N140 2.74", "N140": "H153 1.02, C141 1.48, C139 1.48, Ta108 2.74", "H153": "N140 1.02"}, "bader_charges_e": {"Ta108": 2.54, "N140": -1.07, "H153": 0.37}, "moments_muB": {"cell": -0.04, "Ta108": -0.01, "N140": 0.0, "H153": 0.0}, "work_function_eV": 3.08, "dipole_e_Å": 1.06, "other_bonds_since_the_reactants": "N90–Ta108 and N106–Ta108 formed"}, {"state": "the surface after the step", "is": "a minimum", "bonded_neighbours_Å": {"Ta108": "N113 1.81, N85 1.95, N125 2.08, N90 2.14, N106 2.35"}, "bader_charges_e": {"Ta108": 2.49}, "moments_muB": {"cell": -0.33, "Ta108": -0.01}, "work_function_eV": 3.6, "dipole_e_Å": 0.8, "other_bonds_since_the_reactants": "N90–Ta108 and N106–Ta108 formed"}, {"state": "the leaving gas", "is": "a molecule of C₄H₁₁N", "lengths_Å": {"H153–N140": 1.02}, "bonded_neighbours_Å": {"N140": "H153 1.02, C141 1.45, C139 1.45", "H153": "N140 1.02"}, "bader_charges_e": {"N140": -1.04, "H153": 0.33}, "homo_lumo_gap_eV": {"r²SCAN+rVV10": 5.15}}]}, "structures": {"about": "Positions in Å of the reacting groups and the atoms that hold them, with the vacuum along +z. The slab is periodic in its plane, so two bonded atoms may be printed a cell apart. The minima and saddles are r²SCAN+rVV10's.", "the path's start": "N85 -1.67 5.89 15.94; N90 0.85 4.39 15.85; N106 -1.70 2.90 15.85; Ta108 -1.53 6.11 18.12; N113 -0.66 7.57 18.66; N125 -3.53 6.60 18.50; C138 2.11 3.68 18.99; C139 1.15 4.86 19.07; N140 -0.17 4.58 18.50; C141 -0.77 3.35 19.01; C142 -0.78 3.17 20.53; H143 3.13 3.99 19.20; H144 2.07 3.24 17.99; H145 1.86 2.89 19.71; H146 1.57 5.70 18.51; H147 1.07 5.20 20.12; H148 -1.82 3.32 18.67; H149 -0.29 2.48 18.54; H150 -1.36 2.27 20.79; H151 0.22 3.05 20.94; H152 -1.25 4.03 21.00; H153 -1.88 5.55 19.77", "the saddle": "N85 -1.69 5.88 15.96; N90 0.86 4.40 15.87; N106 -1.70 2.91 15.87; Ta108 -1.65 5.85 17.97; N113 -0.72 7.23 18.61; N125 -3.51 6.25 18.67; C138 1.80 3.26 19.07; C139 0.85 4.41 19.36; N140 -0.51 4.20 18.82; C141 -1.08 2.88 19.13; C142 -1.10 2.54 20.61; H143 2.81 3.54 19.38; H144 1.82 3.02 18.00; H145 1.54 2.35 19.61; H146 1.23 5.33 18.92; H147 0.79 4.57 20.45; H148 -2.11 2.87 18.75; H149 -0.54 2.12 18.56; H150 -1.64 1.61 20.78; H151 -0.10 2.43 21.03; H152 -1.62 3.33 21.17; H153 -1.41 4.95 19.65", "the path's end": "N85 -1.70 5.87 15.93; N90 0.76 4.41 16.02; N106 -1.66 2.99 15.98; Ta108 -0.93 4.75 17.35; N113 -0.11 5.90 18.49; N125 -2.63 4.38 18.53; C138 2.48 2.05 19.02; C139 1.50 3.11 19.46; N140 0.10 2.85 19.05; C141 -0.33 1.47 19.31; C142 -0.21 1.01 20.76; H143 3.50 2.39 19.21; H144 2.40 1.83 17.95; H145 2.35 1.11 19.56; H146 1.77 4.08 19.04; H147 1.56 3.21 20.56; H148 -1.38 1.38 18.99; H149 0.23 0.80 18.66; H150 -0.65 0.02 20.87; H151 0.83 0.95 21.08; H152 -0.73 1.69 21.44; H153 -0.49 3.47 19.61"}, "notes_on_the_results": {"doubts": ["The program warned of the electronic state or energy of the lowest product (changed spin, unconfirmed state).", "The program warned of the electronic state or energy of the surface before the step (changed order, unconfirmed state).", "The program warned of the electronic state or energy of the path's start (changed order, unconfirmed state).", "The program warned of the electronic state or energy of the path's end (unconfirmed state).", "The program warned of the electronic state or energy of the surface after the step (unconfirmed state)."]}, "run_times": ["search for the lowest product with the learned potential PET-MAD and D3(BJ), 2 runs (153 to 168 atoms): 508 to 1,272 s each on 16 vCPUs (AMD EPYC).", "first guesses at the step's saddles with the learned potential PET-MAD and D3(BJ) (168 atoms): 547 s on 16 vCPUs (Intel Xeon).", "relaxations with a learned potential, and not DFT (152 atoms): 71 s on one shared H100.", "checks of the proposed structures with the learned potential PET-MAD and D3(BJ) (168 atoms): 108 s on 8 vCPUs (AMD EPYC).", "r²SCAN+rVV10 relaxation in our DFT code, with the learned potential PET-MAD choosing the steps (108 atoms): 159 s on 16 vCPUs (AMD EPYC).", "r²SCAN+rVV10 single point in our DFT code, with a search for lower electronic states (108 atoms): 7,406 s on 16 vCPUs (AMD EPYC).", "r²SCAN+rVV10 relaxation of a molecule in our DFT code, with the learned potential PET-MAD choosing the steps (60 atoms): 490 s on 16 vCPUs (AMD EPYC).", "r²SCAN+rVV10 single point of a molecule in our DFT code, with a search for lower electronic states (60 atoms): 112 s on 16 vCPUs (AMD EPYC).", "r²SCAN+rVV10 relaxation in our DFT code, with the learned potential PET-MAD choosing the steps, 12 runs (137 to 153 atoms): 2,915 to 11,524 s each on 32 vCPUs (AMD EPYC, Intel Xeon).", "r²SCAN+rVV10 single point in our DFT code, with a search for lower electronic states, 15 runs (137 to 153 atoms): 2,303 to 9,428 s each on 32 vCPUs (AMD EPYC, Intel Xeon).", "search for the step's paths with the learned potential PET-MAD and D3(BJ) (153 atoms): 4,385 s on 16 vCPUs (AMD EPYC).", "r²SCAN+rVV10 relaxation of a molecule in our DFT code, with the learned potential PET-MAD choosing the steps, 3 runs (1 to 16 atoms): 33 to 40 s each on 8 vCPUs (AMD EPYC, Intel Xeon).", "r²SCAN+rVV10 single point of a molecule in our DFT code, with a search for lower electronic states, 3 runs (1 to 16 atoms): 34 to 39 s each on 8 vCPUs (AMD EPYC, Intel Xeon).", "r²SCAN+rVV10 search for saddles and their ends in our DFT code, with the learned potential PET-MAD choosing the steps (153 atoms): 10,176 s on 32 vCPUs (AMD EPYC).", "rev-vdW-DF2 single point in our DFT code, with a search for lower electronic states, 2 runs (137 to 152 atoms): 590 to 775 s each on 32 vCPUs (Intel Xeon).", "RPBE single point in our DFT code, with a search for lower electronic states, 2 runs (137 to 152 atoms): 986 to 1,039 s each on 32 vCPUs (Intel Xeon).", "rev-vdW-DF2 single point of a molecule in our DFT code, with a search for lower electronic states, 2 runs (1 to 16 atoms): 10 to 22 s each on 8 vCPUs (AMD EPYC).", "RPBE single point of a molecule in our DFT code, with a search for lower electronic states, 2 runs (1 to 16 atoms): 7 to 14 s each on 8 vCPUs (AMD EPYC).", "rev-vdW-DF2 single points on 4 structures in our DFT code, with a search for lower electronic states (153 atoms): 1,577 s on 32 vCPUs (AMD EPYC).", "RPBE single points on 4 structures in our DFT code, with a search for lower electronic states (153 atoms): 2,909 s on 32 vCPUs (AMD EPYC).", "r²SCAN+rVV10 force constants by finite differences in our DFT code, 5 runs (137 to 153 atoms): 4,597 to 19,497 s each on 32 vCPUs (AMD EPYC, Intel Xeon, Intel Xeon 6975P-C).", "r²SCAN+rVV10 force constants by finite differences in our DFT code, 2 runs (1 to 16 atoms): 24 to 936 s each on 8 vCPUs (AMD EPYC, Intel Xeon)."]}